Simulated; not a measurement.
{"formula": "CdI2", "space_group": "R-3m", "property": "effective masses", "method": {"name": "r²SCAN+rVV10 without spin–orbit coupling or phonons, as the bare bands' conductivity masses, averaged over each edge's carriers at 300 K", "program": "The DFT code and BoltzTraP2 26.3.1", "known_error": "In our tests against HSE06 with spin–orbit coupling, r²SCAN's mean masses were 8% off for the electrons of 12 semiconductors and 13% off for the holes of nine, which were mostly too light."}, "notes": ["A carrier's mass is the harmonic mean over directions.", "The distance to the next band is the least at one k-point, among the states within 0.1 eV of the edge.", "Spin–orbit coupling on its heavy atoms can change the masses markedly.", "Coordinates of k are in the reciprocal axes of the conventional cell.", "The remaining notes are on the crystal's structure and ground state.", "The gap of a halide in r²SCAN+rVV10 is typically 25 to 35% too narrow, by our tests.", "With spin–orbit coupling a gap in r²SCAN+rVV10 is usually too narrow, so it needn't be nearer the real one than the gap without."], "caution": "Some of these results are doubtful; see the notes after them.", "structure": {"cell": {"a": 4.246, "c": 62.05}, "sites": [["Cd", "3a", 0, 0, 0], ["Cd", "6c", 0, 0, 0.4444], ["I", "6c", 0, 0, 0.1388], ["I", "6c", 0, 0, 0.2499], ["I", "6c", 0, 0, 0.3611]], "relaxed_in": "r²SCAN+rVV10", "starting_structure": "a calculated one from the Materials Project"}, "values": {"electron_mass_mₑ": 0.6, "electron_masses_by_direction_mₑ": {"in the ab plane": 0.45, "along c": 1.8}, "electron_density_of_states_mass_mₑ": 2.0, "effective_density_of_conduction_states_at_300_K_per_cm3": 7.3e+19, "conduction_bottom_at": "near k = (0, 0.48, 0.29)", "distance_to_the_next_conduction_band_eV": 0.0, "hole_mass_mₑ": 1.4, "hole_masses_by_direction_mₑ": {"in the ab plane": 1.1, "along c": 3.1}, "hole_density_of_states_mass_mₑ": 5.2, "effective_density_of_valence_states_at_300_K_per_cm3": 3e+20, "valence_top_at": "near k = (0, 0.12, 1.09)", "distance_to_the_next_valence_band_eV": 0.0}, "ground_state": {"method": "r²SCAN+rVV10", "program": "dft", "energy_above_hull_meV_per_atom": 0, "magnetic_order": "none"}, "notes_on_the_results": {"notes": ["A check of the slopes at some points suggests that the interpolation makes the holes about 8% too heavy."]}, "run_times": {"this_property": ["r²SCAN+rVV10 single point with band energies, 2 runs (9 atoms, 49 k-points): 8 s (bands at 2 k-points) and 15 s (bands at 24 k-points) on 4 vCPUs (AMD EPYC).", "r²SCAN+rVV10 single point with band energies, 5 runs (9 atoms, 49 k-points): from 13 s (bands at 258 k-points) to 30 s (bands at 320 k-points) on 16 vCPUs (AMD EPYC), summing to 1.7 min.", "BoltzTraP2, band interpolation and Boltzmann transport (9 atoms, 16 bands, 668 irreducible k-points): 36 s on 4 vCPUs (AMD EPYC).", "Together these used 31 vCPU-minutes."]}}